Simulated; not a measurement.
{"fragment": "MoOF", "formula": "MoOF", "covered_by": "O*, 7 in the cell, or 6.2 a nm²", "face": "Mo(110)", "about": "Part of a network of reactions for the thermal atomic layer deposition of Mo on itself. The slab was cut from the crystal at rev-vdW-DF2's lattice (a = 3.149 Å), and is 6.7 Å thick, with its lowest 50% of atoms held. In rev-vdW-DF2's tests of this slab with Cl, CO and an adatom, a finer k-mesh than the energies' moved an energy of adsorption by up to 0.03 eV (1.5%), a wider cell (where the site was the same) by 0.02 eV (0.8%), and more held layers by 0.02 eV (0.9%), where the percentages are of those energies' mean size. ", "method": "Plane-wave PAW DFT in our DFT code. rev-vdW-DF2 made the structures and vibrations, from starts that learned potentials proposed, and r²SCAN+rVV10, optB88-vdW and RPBE are single points on those structures. optB88-vdW is close kin to rev-vdW-DF2, so their agreement shows little. RPBE has no dispersion, so it binds large fragments too weakly, to the slab and to each other. A star marks what is adsorbed. Energies are electronic, with no zero-point energy unless they say so. PET-MAD ran with D3 dispersion. The slab is Mo64, with its lowest 32 atoms held, in a cell of 1.12 nm² by 22.5 Å, with a dipole correction. Its k-mesh is 2×2 shifted for structures and 3×3 for energies, which are extrapolated from a Gaussian smearing of 0.2 eV. Each energy had a search for lower electronic states. rev-vdW-DF2's also tested for a magnet, and the other methods have spin only where it found one. In a bond or a structure the slab's atoms are marked (s) and the layer's (l), and z is from the slab's highest atom under the layer alone. Atoms count as bonded within 1.22 times the sum of their covalent radii plus 0.1 Å, and hollows of different stacking aren't told apart. Wavenumbers are with the slab held still, so by the reduced mass the stretch of a bond to one of its atoms is too low, by up to about half where that atom is much the lighter. The layer is held still too, so the stretch of a heavy atom's bond to one of its light atoms can be several times too low. The layer's copies are spectators, and whatever the equation names is added to them. Every structure has that same count, which stay whole on the slab but are arranged anew, and its energy is taken against the layer alone, as its own search arranged it, which needn't be the lowest way. What is added can squeeze the spectators into the rest of a small cell, which can cost more than on a wide face at this coverage. Only a metal atom that is added, bare or in a complex, may bond to spectators, and not if one of its ligands is their like. Any other bond to one counts as another species, and so as another step. Whether such a layer would form, or last at a process's temperature, isn't tested here.", "the_layer_alone_in_rev-vdW-DF2": {"copies_by_their_bonds": {"O to 3 Mo": 7}}, "known_errors": ["Against 9 binding energies of H, O and small molecules on Ru, Rh and Ir, derived from measurements, the mean absolute error was 0.33 eV (29% of the mean size) in rev-vdW-DF2, 0.49 (43%) in r²SCAN+rVV10, 0.33 (29%) in optB88-vdW and 0.29 (25%) in RPBE. In rev-vdW-DF2, all of them were too strong. RPBE's error is mostly that of NH₃ and two alkanes, which it binds too weakly or not at all. In rev-vdW-DF2, 7 differences between them of over 0.2 eV (0.61 on average) were 25% off, and 100% had the right sign. So rev-vdW-DF2 missed our pass mark (0.2 eV and 25%, with differences under 50% off and 85% right in sign). Trends between faces are barely tested. No measured case had a halogen, a precursor or a large ligand, or was on Mo or a compound.", "In all 26 whole reactions that were checked against tabulated enthalpies (of metal halides, carbonyls and RuO₄), all four methods put the way from the gaseous precursor to the film too far uphill, by a mean 1.6 to 1.9 eV a molecule (47% to 57% of the mean size). Their spread doesn't show this error, and how it's shared among the steps is unknown.", "That check is of clean faces. Among spectators only two values were checked, water's binding among O on Ru and CO's barrier to burning among O on Rh (with 0.44 of a layer, against the measured 0.5), and the mean absolute error was 0.18 eV (20% of the mean size) in rev-vdW-DF2, 0.33 (37%) in r²SCAN+rVV10, 0.18 (21%) in optB88-vdW and 0.27 (30%) in RPBE. These are too few for a pass.", "A lower arrangement may exist. A fragment that is no step's reactant has seldom had such a start.", "Of 161 random states and tops on covered faces, a search twice as long from another seed found one lower by over 0.1 eV for 29 (18%), by 1.12 eV at most, and only a higher one for 25. It found one for 1 of the 2 that had none.", "In 14 random cases with no spin in the narrower cells, VASP's r²SCAN+rVV10 gave the saddles' heights over their two ends within 0.008 eV of this program's on average (1.0% of their mean size), and 0.04 eV at worst."], "search": "The learned potential PET-MAD relaxed 56 starts, and then 32 changes to the lowest. Some were set aside, as it bonded to a spectator (11 starts). Another learned potential relaxed the lowest again. DFT relaxed 3 of the proposed structures.", "reaction": "MoOF(g) → MoOF*", "its_energy_eV": {"covered": {"rev-vdW-DF2": -4.79, "r²SCAN+rVV10": -4.71, "optB88-vdW": -4.67, "RPBE": -3.51, "range": "1.28 eV, 29% of their mean size (0.12 eV without RPBE)", "signs": "agree"}, "clean": {"rev-vdW-DF2": -5.6, "r²SCAN+rVV10": -5.58, "optB88-vdW": -5.54, "RPBE": -4.38}}, "rise_from_the_clean_face_eV": {"rev-vdW-DF2": 0.81, "r²SCAN+rVV10": 0.86, "optB88-vdW": 0.87, "RPBE": 0.87, "range": "0.06 eV, 7% of their mean size (0.06 eV without RPBE)", "signs": "agree"}, "in_rev-vdW-DF2": {"bonded": "Mo to 4 Mo; O to 2 Mo", "bonded_on_the_clean_face": "Mo to 4 Mo; O to 3 Mo", "bonds_to_the_slab_Å": {"Mo1–Mo(s)": [2.45, 2.58, 2.85, 3.25], "O3–Mo(s)": [2.08, 2.14]}, "own_bonds_Å": {"Mo1–F2": 1.88, "Mo1–O3": 1.92}, "bader_charge_e": -0.71, "bader_charges_e": {"Mo1": 0.98, "F2": -0.63, "O3": -1.07}, "work_function_eV": {"the_layer_alone": 5.21, "with_it": 5.58}, "wavenumbers_cm-1": "64 76 127 160 206 291 396 553 641", "to_the_nearest_spectators_Å": ["Mo1–O(l) 3.58", "O3–O(l) 3.72", "O3–O(l) 4.10"], "structure_Å": "Mo1 0.00 0.00 1.84; F2 0.28 -1.17 3.28; O3 -0.51 1.83 1.60; Mo(s) -1.10 -0.82 -0.19; Mo(s) -1.94 1.93 0.09; Mo(s) 1.63 -0.60 -0.06; Mo(s) 0.81 1.95 -0.08; O(l) -3.39 0.93 1.16; O(l) -1.37 5.42 1.15; O(l) 1.39 5.44 1.13"}, "run_times": ["a search for a fragment's layers with the learned potential PET-MAD (89 atoms): 1,288 s on 16 vCPUs (AMD EPYC).", "anneals by molecular dynamics, and relaxations with a learned potential, and not DFT (71 atoms): 128 s on one shared H100.", "relaxations with a learned potential, and not DFT, 2 runs (71 to 74 atoms): 1 s each on one shared H100.", "rev-vdW-DF2 relaxation of a slab in our DFT code, 8 runs (71 to 74 atoms): 40 to 160 s each on 16 vCPUs (AMD EPYC, Intel Xeon).", "rev-vdW-DF2 single point on a slab in our DFT code, with a search for lower electronic states, 3 runs (71 to 74 atoms): 17 to 227 s each on 16 vCPUs (AMD EPYC).", "a search for a fragment's poses with the learned potential PET-MAD (67 atoms): 117 s on 16 vCPUs (AMD EPYC).", "a search for a fragment's poses among spectators with the learned potential PET-MAD (74 atoms): 155 s on 16 vCPUs (Intel Xeon).", "r²SCAN+rVV10 single point on a slab in our DFT code, with a search for lower electronic states, 2 runs (71 to 74 atoms): 104 to 181 s each on 16 vCPUs (AMD EPYC, Intel Xeon).", "optB88-vdW single point on a slab in our DFT code, with a search for lower electronic states, 2 runs (71 to 74 atoms): 49 to 59 s each on 16 vCPUs (AMD EPYC, Intel Xeon).", "RPBE single point on a slab in our DFT code, with a search for lower electronic states, 2 runs (71 to 74 atoms): 34 to 40 s each on 16 vCPUs (AMD EPYC).", "rev-vdW-DF2 force constants of an adsorbate by finite differences in our DFT code (74 atoms): 344 s on 16 vCPUs (Intel Xeon)."]}